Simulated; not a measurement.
{"formula": "K2Zn(H2P2O7)2·2H2O", "space_group": "P-1", "property": "band gap", "method": {"name": "HSE06, without phonons or spin–orbit coupling, but for the values that name the coupling", "program": "dft"}, "notes": ["Coordinates of k are in the reciprocal axes of the conventional cell."], "values": {"band_gap_eV": 7.13, "gap_type": "indirect", "valence_top_at": "zone-boundary point k = (0.5, 0, 0)", "conduction_bottom_at": "Γ", "least_direct_gap_eV": 7.17, "least_direct_gap_at": "Γ", "band_gap_with_spin_orbit_eV": 7.13}, "structure": {"cell": {"a": 6.835, "b": 7.364, "c": 7.549, "alpha": 80.39, "beta": 72.46, "gamma": 82.96}, "sites": [["K", "2i", 0.3898, 0.7611, 0.2008], ["Zn", "1a", 0, 0, 0], ["H", "2i", 0.113, 0.3133, 0.7837], ["H", "2i", 0.1278, 0.1747, 0.642], ["H", "2i", 0.2508, 0.4529, 0.0315], ["H", "2i", 0.4477, 0.2259, 0.4266], ["P", "2i", 0.179, 0.2232, 0.2539], ["P", "2i", 0.2502, 0.6873, 0.7409], ["O", "2i", 0.0487, 0.2084, 0.7657], ["O", "2i", 0.0626, 0.7345, 0.6484], ["O", "2i", 0.2079, 0.1046, 0.1027], ["O", "2i", 0.2432, 0.8242, 0.8697], ["O", "2i", 0.2417, 0.488, 0.8317], ["O", "2i", 0.2661, 0.1433, 0.413], ["O", "2i", 0.2671, 0.4153, 0.1639], ["O", "2i", 0.4343, 0.7099, 0.5591]], "relaxed_in": "r²SCAN", "starting_structure": "a measured one from the Crystallography Open Database"}, "ground_state": {"method": "r²SCAN", "program": "dft", "energy_above_hull_meV_per_atom": 0, "band_gap_eV": 5.86, "magnetic_order": "none"}, "notes_on_the_results": {"notes": ["Spin–orbit coupling doesn't change the gap in r²SCAN on this structure, and so is taken not to change HSE06's."], "on_the_method": {"known_error": "In our tests on 19 crystals other than halides to which it gave over 6 eV, HSE06 missed the measured gap, mostly an edge of absorption, by 0.65 eV on average, and was usually too narrow."}}, "run_times": {"this_property": ["HSE06 single point with band energies (31 atoms, 3×3×3 k-mesh, bands at 7 k-points): 38 s on 16 vCPUs (AMD EPYC).", "r²SCAN+SOC single point with band energies (31 atoms, 36 k-points, with a search for the band edges over many further k-points): 26 s on 16 vCPUs (AMD EPYC).", "Together these used 17 vCPU-minutes.", "Of these, the runs added for a study of the band edges with spin–orbit coupling (methods run: r²SCAN+SOC) used 6.9 vCPU-minutes.", "A calculation may also rest on runs that weren't added for it."]}}